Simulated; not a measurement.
{"reaction": "Mo(NEtMe)5 → Mo(NEtMe)4 + NEtMe", "what": "Loss of NEtMe from pentakis(ethylmethylamido)molybdenum as a radical, in the gas", "ligands": {"NEtMe": "ethylmethylamido"}, "about": "Each species is calculated as one uncharged molecule in vacuum, in its lowest form found, whatever its form in a real solid, liquid or vapour. Molecules are chosen to fill series, and some have never been made.", "series": ["Loss of NEtMe from M(NEtMe)5 as a radical, in the gas", "Loss of X from MoX5 as a radical, in the gas", "Loss of NEtMe from Mo(NEtMe)ₙ as a radical, in the gas"], "method": {"program": "The DFT code, in Gaussian basis sets, with all electrons and scalar relativity (X2C).", "structures": "Shapes, conformers and spins were searched with the learned potential OrbMol-v2. The lowest few of each spin were then relaxed in PBE0-D3(BJ), which also gave the harmonic vibrations. That used x2c-TZVPPall on C and H, and the energies' basis on other atoms.", "energies": "Single points on those structures, each with a search for lower electronic states, in x2c-TZVPPall (quadruple zeta from K on) with added diffuse functions, and with no counterpoise correction. Open shells are unrestricted, and so is a singlet where that lowers it. Each species has the spin that is lowest in ωB97M-V, which is the main method. ωB97M(2) is a double hybrid. Its second-order term can fail badly for a partly filled d shell, above all in the first row.", "thermal_terms": "An ideal gas at 1 bar, of rigid rotors with PBE0-D3(BJ)'s unscaled harmonic vibrations. The entropy of modes under about 100 cm⁻¹ is damped by Grimme's formula. Only one conformer counts, so entropies and free energies of floppy molecules are rough. All the methods share these terms, and the spin–orbit shift.", "charges_and_bond_orders": "Intrinsic charges and spin populations come from the DFT code's own form of intrinsic atomic orbitals, and bond orders are Wiberg–Mayer indices in similar orbitals.", "spin_orbit_coupling": "Its shift is that of self-consistent two-component PBE0, in a triple-zeta basis with spin–orbit core potentials on heavy atoms. A light degenerate radical has its first-order lowering instead, and a free F, Cl or Br atom has its hydride's shift plus that lowering (an atom's from the DFT code's built-in PBE atom)."}, "check_against_measurements": "This reaction counts as unchecked, as the check had too few cases like it. On 30 measured transition metals' bond enthalpies (nearly all to F, Cl or methyl, and none of them to Zr or Hf), ωB97M-V is off by a mean of 18 kJ/mol (4.8%), and passes the marks that were set beforehand.", "check_of_the_search": "Of 139 random reactions that were searched again, with 2.5 times the effort and other random starts, 0 of 263 species and 2 of 32 saddles came out over 4 kJ/mol lower. The largest fall in a barrier was 41 kJ/mol (13%). The reaction enthalpies moved by a mean of 0.1 kJ/mol (0.04%). That leaves out 1 whose repeat hadn't ended.", "products_less_reactants": {"enthalpy_at_298_K_kJ_per_mol": {"ωB97M-V": 108.8, "PBE0-D3(BJ)": 113.9, "r²SCAN-D4": 133.6, "ωB97M(2)": 131.1}, "agreement": "The 4 values agree on its sign. They span 25 kJ/mol, or 23% of ωB97M-V's.", "its_parts_kJ_per_mol": {"ωB97M-V electronic energy": 122.3, "spin–orbit shift": -0.1, "PBE0-D3(BJ) zero-point energy": -17.8, "heating to 298 K": 4.4}, "PBE0-D3(BJ)_entropy_at_298_K_J_per_mol_K": 214, "ωB97M-V_Gibbs_energy_at_1_bar_kJ_per_mol": {"298 K": 45, "500 K": 4, "700 K": -36}, "D3(BJ)_dispersion's_part_of_PBE0's_value_kJ_per_mol": 49.0}, "the_broken_bond_in_PBE0-D3(BJ)": {"ligand": "NEtMe", "distances_Å": {"Mo–N": 2.117}, "bond_order": 0.7, "relaxed_force_constant_N_per_m": 179, "ligand's_intrinsic_charge_e": -0.42, "ligand's_Bader_charge_e": -0.53, "electronic_energy_to_part_the_unrelaxed_fragments_kJ_per_mol": 240, "their_relaxation_afterwards_kJ_per_mol": {"the rest": -103, "the ligand": -9}}, "ceilings_on_the_rate": {"method": "A rough ceiling, as no path was searched: the equilibrium constant, times the rate at which the two products would rejoin if every collision of hard spheres 5 Å across did so, and at most kT/h. A barrier to rejoining, a change of spin or the need to line up makes the real rate lower, perhaps by powers of ten. It's the forward rate alone, in the high-pressure limit, so a small molecule at a reactor's pressure can be far slower, and a surface far faster. The rates aren't checked against measurements, and an error of 10 kJ/mol changes one 8-fold at 300 °C. The methods share their entropies, whose error can be tenfold too, and isn't in the spread.", "200 °C": {"log10_of_the_rate_per_s": {"ωB97M-V": 8.7, "PBE0-D3(BJ)": 8.1, "r²SCAN-D4": 6.0, "ωB97M(2)": 6.3}, "spread_across_methods_in_powers_of_ten": 2.7, "in_ωB97M-V": {"set_by": "the products' parting", "ΔH_kJ_per_mol": 107, "log10_of_the_prefactor_of_exp(−ΔH/RT)_per_s": 20.6}}, "300 °C": {"log10_of_the_rate_per_s": {"ωB97M-V": 10.7, "PBE0-D3(BJ)": 10.2, "r²SCAN-D4": 8.4, "ωB97M(2)": 8.6}, "spread_across_methods_in_powers_of_ten": 2.3, "in_ωB97M-V": {"set_by": "the products' parting", "ΔH_kJ_per_mol": 106, "log10_of_the_prefactor_of_exp(−ΔH/RT)_per_s": 20.4}}, "400 °C": {"log10_of_the_rate_per_s": {"ωB97M-V": 12.0, "PBE0-D3(BJ)": 11.6, "r²SCAN-D4": 10.1, "ωB97M(2)": 10.3}, "spread_across_methods_in_powers_of_ten": 1.9, "in_ωB97M-V": {"set_by": "the products' parting", "ΔH_kJ_per_mol": 105, "log10_of_the_prefactor_of_exp(−ΔH/RT)_per_s": 20.2}}}, "species": [{"species": "Mo(NEtMe)5", "name": "pentakis(ethylmethylamido)molybdenum", "formula": "C15H40MoN5", "spin": "doublet", "⟨S²⟩_in_ωB97M-V": 0.758, "starts_relaxed": {"by the learned potential": 84, "by DFT, until clearly higher": 3}, "in_PBE0-D3(BJ)": {"bonds_to_the_centre": [{"ligand": "NEtMe", "count": 1, "distances_Å": {"Mo–N": 1.973}, "bond_order": 0.91, "relaxed_force_constant_N_per_m": 285, "ligand's_intrinsic_charge_e": -0.28}, {"ligand": "NEtMe", "count": 2, "distances_Å": {"Mo–N": 1.946}, "bond_order": 0.96, "relaxed_force_constant_N_per_m": 285, "ligand's_intrinsic_charge_e": -0.21}, {"ligand": "NEtMe", "count": 1, "distances_Å": {"Mo–N": 2.117}, "bond_order": 0.7, "relaxed_force_constant_N_per_m": 179, "ligand's_intrinsic_charge_e": -0.42}, {"ligand": "NEtMe", "count": 1, "distances_Å": {"Mo–N": 2.002}, "bond_order": 0.87, "relaxed_force_constant_N_per_m": 261, "ligand's_intrinsic_charge_e": -0.29}], "angles_degrees": {"N–Mo–N": [86, 87, 91, 93, 97, 115, 117, 127, 176]}, "centre's_charge_e": {"intrinsic": 1.4, "Bader": 2.22}, "centre's_intrinsic_spin_population": 0.82, "dipole_moment_D": 1.55, "highest_filled_level_eV": -4.29, "orbital_gap_eV": 2.9, "zero_point_energy_kJ_per_mol": 1452.0, "entropy_at_298_K_J_per_mol_K": 793, "strongest_harmonic_infrared_bands_[cm⁻¹,km/mol]": [[1017, 460], [2946, 183], [2973, 252], [2988, 229], [3047, 173]], "atoms_Å": "Mo 0.000 0.000 0.000; C -3.722 -0.870 0.768; C -2.968 0.344 0.240; N -1.866 0.005 -0.641; C -2.327 -0.513 -1.907; H -4.167 -1.458 -0.036; H -3.049 -1.522 1.328; H -4.528 -0.555 1.434; H -3.675 1.002 -0.288; H -2.584 0.912 1.087; H -3.055 0.181 -2.349; H -2.819 -1.489 -1.822; H -1.502 -0.618 -2.605; C 3.933 0.714 -0.243; C 2.848 -0.049 -0.986; N 1.566 0.614 -0.979; C 1.469 1.758 -1.845; H 4.877 0.166 -0.286; H 3.661 0.847 0.806; H 4.105 1.702 -0.675; H 3.171 -0.221 -2.023; H 2.719 -1.035 -0.536; H 1.742 1.499 -2.877; H 0.450 2.147 -1.862; H 2.122 2.580 -1.522; C 1.773 -3.040 -2.614; C 0.730 -1.941 -2.429; N 0.227 -1.802 -1.087; C -0.550 -2.957 -0.717; H 2.634 -2.877 -1.962; H 2.128 -3.060 -3.648; H 1.364 -4.026 -2.389; H 1.156 -0.989 -2.750; H -0.098 -2.157 -3.131; H 0.058 -3.857 -0.541; H -1.276 -3.227 -1.501; H -1.115 -2.770 0.197; C 1.619 3.241 1.621; C 0.572 2.200 1.997; N -0.274 1.765 0.903; C -1.100 2.844 0.417; H 2.249 2.873 0.811; H 1.167 4.182 1.303; H 2.258 3.457 2.480; H 1.086 1.326 2.401; H -0.055 2.606 2.807; H -0.504 3.665 0.000; H -1.713 3.276 1.222; H -1.762 2.490 -0.371; C 2.421 -1.943 2.570; C 1.174 -2.213 1.741; N 0.327 -1.040 1.606; C -0.420 -0.779 2.821; H 2.183 -1.629 3.588; H 3.025 -1.161 2.107; H 3.028 -2.848 2.639; H 1.464 -2.532 0.742; H 0.600 -3.032 2.197; H -1.040 0.108 2.714; H 0.242 -0.626 3.681; H -1.073 -1.629 3.058"}}, {"species": "Mo(NEtMe)4", "name": "tetrakis(ethylmethylamido)molybdenum", "formula": "C12H32MoN4", "spin": "singlet", "spins_tried": ["singlet", "triplet"], "starts_relaxed": {"by the learned potential": 118, "by DFT, until clearly higher": 4}, "in_PBE0-D3(BJ)": {"bonds_to_the_centre": [{"ligand": "NEtMe", "count": 4, "distances_Å": {"Mo–N": 1.934}, "bond_order": 0.99, "relaxed_force_constant_N_per_m": 341, "ligand's_intrinsic_charge_e": -0.28}], "angles_degrees": {"N–Mo–N": [107, 110, 111]}, "centre's_charge_e": {"intrinsic": 1.11, "Bader": 1.9}, "dipole_moment_D": 0.0, "highest_filled_level_eV": -3.94, "orbital_gap_eV": 3.57, "zero_point_energy_kJ_per_mol": 1156.5, "entropy_at_298_K_J_per_mol_K": 692, "strongest_harmonic_infrared_bands_[cm⁻¹,km/mol]": [[609, 163], [1012, 252], [2967, 149], [2976, 582], [3125, 239]], "atoms_Å": "Mo 0.000 0.000 0.000; C 2.932 -0.782 2.725; C 1.923 -1.412 1.776; N 1.732 -0.664 0.548; C 2.832 -0.800 -0.380; H 2.621 0.228 2.998; H 3.923 -0.720 2.273; H 3.022 -1.372 3.639; H 0.956 -1.484 2.284; H 2.234 -2.442 1.546; H 3.057 -1.855 -0.597; H 2.588 -0.305 -1.321; H 3.753 -0.341 0.001; C -0.522 0.925 3.936; C -0.361 1.504 2.538; N -0.990 0.708 1.503; C -2.431 0.823 1.488; H -0.013 1.551 4.673; H -0.095 -0.078 3.985; H -1.572 0.861 4.225; H -0.761 2.530 2.521; H 0.706 1.581 2.307; H -2.839 0.288 0.628; H -2.890 0.391 2.386; H -2.757 1.871 1.424; C -1.981 -1.929 -3.006; C -0.729 -1.932 -2.142; N -0.959 -1.486 -0.782; C -1.650 -2.464 0.029; H -2.413 -0.927 -3.049; H -1.748 -2.245 -4.025; H -2.740 -2.608 -2.614; H 0.015 -1.269 -2.594; H -0.290 -2.942 -2.141; H -1.143 -3.440 0.015; H -1.698 -2.123 1.065; H -2.682 -2.626 -0.307; C -0.429 1.786 -3.648; C -0.838 1.839 -2.184; N 0.215 1.442 -1.271; C 1.252 2.440 -1.128; H -0.111 0.777 -3.920; H -1.264 2.067 -4.293; H 0.396 2.468 -3.860; H -1.691 1.170 -2.030; H -1.188 2.854 -1.941; H 1.828 2.574 -2.052; H 1.956 2.138 -0.350; H 0.840 3.422 -0.853"}}, {"species": "NEtMe", "name": "ethylmethylaminyl radical", "formula": "C3H8N", "smiles": "CC[N]C", "spin": "doublet", "⟨S²⟩_in_ωB97M-V": 0.754}], "run_times": ["search over shapes, conformers and spins, with the learned potential OrbMol-v2, 3 runs (12 to 61 atoms): 22 to 3,115 s each on 4 vCPUs (AMD EPYC, Intel Xeon).", "PBE0-D3(BJ) relaxations and vibrations, in the DFT code, 2 runs (49 to 61 atoms): 1,262 to 4,207 s each on 32 vCPUs (AMD EPYC).", "single points in four functionals, with PBE0's charges and bond orders, in the DFT code, 2 runs (49 to 61 atoms): 725 to 825 s each on 32 vCPUs (AMD EPYC).", "PBE0-D3(BJ) relaxations and vibrations, in the DFT code (12 atoms): 32 s on 4 vCPUs (AMD EPYC).", "single points in four functionals, with PBE0's charges and bond orders, in the DFT code (12 atoms): 47 s on 4 vCPUs (AMD EPYC).", "PBE0 single points without and with spin–orbit coupling, in the DFT code (61 atoms): 441 s on 32 vCPUs (AMD EPYC).", "PBE0 single points without and with spin–orbit coupling, in the DFT code (49 atoms): 103 s on 16 vCPUs (AMD EPYC).", "PBE0 single points without and with spin–orbit coupling, in the DFT code (12 atoms): 33 s on 4 vCPUs (AMD EPYC).", "PBE0-D3(BJ) single points of the two unrelaxed fragments, in the DFT code (49 atoms): 182 s on 16 vCPUs (AMD EPYC)."]}